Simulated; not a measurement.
{"formula": "La2Co3IrP4", "space_group": "P-4m2", "property": "plasma frequency and Fermi velocity", "method": {"name": "r²SCAN", "program": "The DFT code and BoltzTraP2 26.3.1", "known_error": "In our tests on 28 metals, its plasma frequencies missed the measured ones by 13% in the median and were mostly too high, most of all in the magnets Fe and FeSn, at 1.7 and 2.6 times the measured."}, "notes": ["BoltzTraP2 interpolated the bands from 180 irreducible k-points. The sums over the Fermi surface are at 300 K, without spin–orbit coupling. The plasma frequency is Drude's, unscreened. All electrons are taken to have one mean free path λ, which isn't calculated. Correlations that make electrons heavier are left out.", "These are the figures of the magnetic order that is given, and can change much with that order.", "The remaining notes are on the crystal's structure and ground state.", "r²SCAN puts the magnetic metals Cr, Fe and Co too low in energy beside many of their compounds, so one that has been made can seem unstable, most of all where that element is among its competing phases.", "r²SCAN can give a metal moments that are too large, or that the real one lacks, and can choose the wrong order."], "structure": {"cell": {"a": 4.081, "c": 9.32}, "sites": [["La", "2g", 0, 0.5, 0.262], ["Co", "1a", 0, 0, 0], ["Co", "2g", 0, 0.5, 0.6064], ["Ir", "1b", 0.5, 0.5, 0], ["P", "1c", 0.5, 0.5, 0.5], ["P", "1d", 0, 0, 0.5], ["P", "2g", 0, 0.5, 0.8641]], "relaxed_in": "r²SCAN", "starting_structure": "a calculated one from the Alexandria database"}, "values": {"plasma_frequency_eV": 2.6, "rms_fermi_velocity_1e5_m_per_s": 2.9, "resistivity_times_mean_free_path_1e-16_ohm_m2": 25.6, "lowest_plasma_frequency_eV": 1.83, "highest_plasma_frequency_eV": 2.91, "resistivity_times_mean_free_path_along_best_axis_1e-16_ohm_m2": 21.5, "resistivity_times_mean_free_path_along_worst_axis_1e-16_ohm_m2": 41.8}, "ground_state": {"method": "r²SCAN", "program": "dft", "energy_above_hull_meV_per_atom": 54, "magnetic_order": "antiferromagnetic"}, "notes_on_the_results": {"notes": ["The plasma frequency is 2.91 eV in the ab plane and 1.83 along c, with a root mean square of 2.60. On their own k-mesh, these sums have 0.48 states per eV and atom at the Fermi level.", "The resistivity times λ is 21.5 × 10⁻¹⁶ Ω m² in the ab plane and 41.8 along c, with a harmonic mean of 25.6."]}, "run_times": {"this_property": ["r²SCAN single point with band energies, 5 runs (20 atoms, 288 k-points, spin-polarised): from 43 s (bands at 30 k-points) to 3.0 min (bands at 320 k-points) on 16 vCPUs (AMD EPYC), summing to 8.9 min.", "BoltzTraP2, band interpolation and Boltzmann transport, 3 runs (20 atoms, 14 bands): from 5 s (30 irreducible k-points) to 5 s (180 irreducible k-points) on 4 vCPUs (AMD EPYC), summing to 15 s.", "Together these used 2.4 vCPU-hours."]}}